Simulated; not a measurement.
{"formula": "La6BO6N3", "space_group": "Cmcm", "property": "Seebeck coefficient against doping and temperature", "of": {"carriers": "electrons"}, "method": {"name": "Boltzmann equation at a constant relaxation time, on r²SCAN's bands with spin–orbit coupling", "program": "The DFT code and BoltzTraP2 26.3.1", "known_error": "In our only tests with gaps over 1 eV in r²SCAN, on three oxides and TiCoSb, whose gaps reach 2.2 eV, it fell short of all 14 measured coefficients, typically by a third. Our checks add no k-points between the lines that a note describes, so a value can occasionally be off by several times what they show, above all where many bands cross near an edge, as in a supercell."}, "notes": ["Each mass is that of one parabolic band with as many electrons and the same conductivity or Seebeck coefficient.", "While one sign of carrier conducts, the coefficient depends on how the relaxation time changes with energy, and not on its length. The second set of values has scattering in proportion to the density of states, which in doped crystals missed measurements by more, nearly always falling short, and sometimes had the wrong sign.", "The highest power factor is sought among the dopings of 10¹⁷ to 10²¹ per cm³ that give the coefficient the carriers' own sign, and leave the Fermi level within 0.5 eV of the gap.", "Doping only moves the Fermi level in the static crystal's bands, which is crude at 10²¹ per cm³. Phonon drag and polarons are left out, and whether the crystal can be so doped or so heated isn't calculated.", "The remaining notes are on the crystal's structure and ground state.", "The gap in r²SCAN is typically 20 to 30% too narrow, by our tests."], "caution": "Some of these results are doubtful; see the notes after them.", "structure": {"cell": {"a": 3.671, "b": 25.01, "c": 10.969}, "sites": [["La", "4c", 0, 0.0479, 0.25], ["La", "4c", 0, 0.8009, 0.25], ["La", "8f", 0, 0.1872, 0.0689], ["La", "8f", 0, 0.4322, 0.0659], ["B", "4c", 0, 0.6406, 0.25], ["O", "4a", 0, 0, 0], ["O", "4c", 0, 0.4873, 0.25], ["O", "8f", 0, 0.1235, 0.6069], ["O", "8f", 0, 0.2827, 0.0916], ["N", "4c", 0, 0.6993, 0.25], ["N", "8f", 0, 0.389, 0.6341]], "relaxed_in": "r²SCAN", "starting_structure": "a measured one from the Crystallography Open Database"}, "values": {"net_doping_per_cm3": [1e+18, 1e+19, 1e+20, 1e+21], "seebeck_coefficient_microvolt_per_K": {"300 K": [-476, -281, -103, null], "600 K": [-551, -353, -161, null], "900 K": [-590, -393, -197, null]}, "seebeck_coefficient_with_scattering_by_density_of_states_microvolt_per_K": {"300 K": [-435, -244, -93, null], "600 K": [-529, -333, -150, null], "900 K": [-576, -378, -187, null]}, "seebeck_coefficient_by_axis_microvolt_per_K": {"a": {"300 K": [-481, -285, -106, null], "600 K": [-554, -356, -163, null], "900 K": [-591, -394, -198, null]}, "b": {"300 K": [-422, -225, -44, null], "600 K": [-485, -287, -97, null], "900 K": [-525, -327, -136, null]}, "c": {"300 K": [-479, -284, -103, null], "600 K": [-553, -355, -162, null], "900 K": [-593, -395, -200, null]}}, "conductivity_over_relaxation_time_1e18_per_ohm_m_s": {"300 K": [0.038, 0.38, 3.7, null], "600 K": [0.037, 0.36, 3.6, null], "900 K": [0.036, 0.35, 3.5, null]}, "conductivity_over_relaxation_time_by_axis_1e18_per_ohm_m_s": {"a": {"300 K": [0.056, 0.56, 5.6, null], "600 K": [0.056, 0.56, 5.5, null], "900 K": [0.055, 0.55, 5.4, null]}, "b": {"300 K": [0.0075, 0.07, 0.38, null], "600 K": [0.0044, 0.042, 0.29, null], "900 K": [0.0031, 0.031, 0.24, null]}, "c": {"300 K": [0.051, 0.51, 5.0, null], "600 K": [0.05, 0.49, 4.9, null], "900 K": [0.049, 0.49, 4.8, null]}}, "undoped_seebeck_coefficient_microvolt_per_K": {"900 K": -535}, "undoped_seebeck_coefficient_with_scattering_by_density_of_states_microvolt_per_K": {"900 K": -777}, "undoped_seebeck_coefficient_by_axis_microvolt_per_K": {"a": {"900 K": -326}, "b": {"900 K": -774}, "c": {"900 K": -848}}, "undoped_conductivity_over_relaxation_time_1e18_per_ohm_m_s": {"900 K": 0.0019}, "undoped_conductivity_over_relaxation_time_by_axis_1e18_per_ohm_m_s": {"a": {"900 K": 0.0034}, "b": {"900 K": 0.00014}, "c": {"900 K": 0.0022}}, "undoped_carriers_of_each_sign_per_cm3": {"900 K": 4.5e+16}, "fermi_level_above_the_conduction_band_bottom_eV": {"300 K": [-0.08, -0.02, 0.08, null], "600 K": [-0.21, -0.09, 0.06, null], "900 K": [-0.36, -0.18, 0.03, null]}, "conductivity_mass_in_electron_masses": {"300 K": [0.74, 0.74, 0.77, null], "600 K": [0.77, 0.77, 0.79, null], "900 K": [0.79, 0.79, 0.81, null]}, "seebeck_mass_in_electron_masses": {"300 K": [0.87, 0.87, 0.8, null], "600 K": [0.78, 0.78, 0.73, null], "900 K": [0.71, 0.71, 0.67, null]}, "highest_power_factor_over_relaxation_time_1e10_W_per_m_K2_s": {"300 K": 4.4, "600 K": 9.2, "900 K": 14}, "doping_at_that_power_factor_per_cm3": {"300 K": 5e+19, "600 K": 1e+20, "900 K": 1e+20}, "seebeck_coefficient_at_that_power_factor_microvolt_per_K": {"300 K": -153, "600 K": -164, "900 K": -166}, "gap_of_these_bands_eV": 1.37}, "ground_state": {"method": "r²SCAN", "program": "dft", "energy_above_hull_meV_per_atom": 0, "magnetic_order": "none"}, "notes_on_the_results": {"notes": ["The bands have a gap of 1.37 eV, against a gap of 1.37 eV without spin–orbit coupling. r²SCAN puts empty f bands too low and filled ones too high, so these results would be unreliable if the narrow f bands of La lay near a band edge, which this calculation doesn't tell.", "The sums count the calculated bands' states within 1.2 eV of the band edges, with BoltzTraP2's limit on the Fermi function's argument (fd._FD_XMAX) set to 60. For the second set, our script finds the mean squared velocity at each energy in bins of 0.005 meV, on up to eight randomly shifted k-meshes.", "BoltzTraP2 interpolated the bands from 348 k-points that symmetry leaves distinct, and misses further points near the edges by about 1 meV. The crystal's lattice planes lie up to 12.5 Å apart, so each k-point near a band edge was put on a line of 16 across the zone, at right angles to those planes. As a check, the sums were repeated with lines of half as many, and with a Fourier series that is smoother from one line to the next, each time with other random shifts. That changes the given tables of Seebeck coefficients and conductivities by 1% or less, with a coefficient's size taken as at least 86 μV/K and at most 500.", "The undoped values hang on the gap, and the coefficient above all on the assumption that electrons and holes have the same relaxation time. At 900 K they hold only for a perfect crystal, since a real one's defects can outnumber so few carriers. At 300 and 600 K so few carriers cross the gap that they aren't given.", "A null Seebeck coefficient at one doping is where the Fermi level would lie over 0.5 eV beyond the gap, which wasn't calculated.", "The values without an axis are for grains of all orientations side by side. It can conduct under 5% as well along b as it does at best, so the coefficient there is of little use, and a few carriers of the other sign can set it."]}, "run_times": {"this_property": ["r²SCAN+SOC single point with band energies, 3 runs (32 atoms, 24 k-points): from 64 s (bands at 26 k-points) to 1.7 min (bands at 60 k-points) on 16 vCPUs (AMD EPYC), summing to 3.9 min.", "r²SCAN+SOC single point with band energies, 2 runs (32 atoms, 24 k-points): 6.1 min (bands at 131 k-points) and 12 min (bands at 130 k-points) on 16 vCPUs (Intel Xeon).", "BoltzTraP2, band interpolation and Boltzmann transport, 3 runs (32 atoms, 14 bands): from 12 s to 13 s (both of those: 348 irreducible k-points) on 4 vCPUs (AMD EPYC), summing to 37 s.", "Together these used 5.9 vCPU-hours."]}}